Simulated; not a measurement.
{"formula": "BaSi7N10", "space_group": "Pc", "property": "point defect", "of": {"defect": "C on N's site", "site": ["N", "2a", 0.4616, 0.4629, 0.1487]}, "method": {"name": "r²SCAN supercell at one k-point, searched from several starting structures in PBEsol, corrected for its size, and set against HSE06's band edges", "program": "VASP 6.6.1, with our DFT code for the band edges and the permittivity, and pydefect 0.10.1 for the correction", "known_error": "Twenty-four acceptors' levels were 0.26 eV from measured ones on average, and mostly too deep; formation energies were 0.5 eV off for Schottky and Frenkel pairs, nearly all in halides, and a like calculation of neutral oxygen vacancies was 0.8 eV off."}, "notes": ["The remaining notes are on the crystal's structure and ground state.", "The gap in r²SCAN is typically 20 to 30% too narrow, by our tests."], "caution": "Some of these results are doubtful; see the notes after them.", "structure": {"cell": {"a": 6.873, "b": 6.718, "c": 9.626, "beta": 106.22}, "sites": [["Ba", "2a", 0.0003, 0.0947, 0.0009], ["Si", "2a", 0.1103, 0.3759, 0.3648], ["Si", "2a", 0.2932, 0.3655, 0.6798], ["Si", "2a", 0.4202, 0.0269, 0.3442], ["Si", "2a", 0.476, 0.3713, 0.9851], ["Si", "2a", 0.603, 0.0276, 0.6563], ["Si", "2a", 0.6635, 0.3814, 0.2888], ["Si", "2a", 0.8508, 0.3939, 0.5996], ["N", "2a", 0.0718, 0.3885, 0.5407], ["N", "2a", 0.2154, 0.159, 0.3417], ["N", "2a", 0.2559, 0.4156, 0.8487], ["N", "2a", 0.3913, 0.1324, 0.6963], ["N", "2a", 0.4616, 0.4629, 0.1487], ["N", "2a", 0.5137, 0.1171, 0.0003], ["N", "2a", 0.6379, 0.1307, 0.307], ["N", "2a", 0.6744, 0.4996, 0.9486], ["N", "2a", 0.8009, 0.1678, 0.6546], ["N", "2a", 0.881, 0.4223, 0.2352]], "relaxed_in": "r²SCAN", "starting_structure": "a calculated one from the Materials Project"}, "values": {"host_band_gap_eV": 5.27, "stable_charges": [0, -1], "further_charges_may_be_stable": true, "transition_levels": [{"charges": "0/-1", "above_valence_band_eV": 2.07, "below_conduction_band_eV": 3.21}], "formation_energy_with_fermi_level_at_valence_band_top_eV": {"0": 1.93, "-1": 4.0}, "formation_energy_with_fermi_level_in_mid_gap_eV": 1.36, "growth_for_these_energies": {"favours_the_defect": "most", "chemical_potentials_from_elements_at_0_K_eV": {"C": 0.0, "N": -1.86}, "in_equilibrium_with": ["elemental C", "solid Ba₂Si₅N₈ from the Materials Project", "solid SiC from the Materials Project"]}, "unpaired_electrons": {"0": 1, "-1": 0}, "capture_of_a_carrier": {"charge_before": 0, "captures": "electron", "zero_phonon_line_eV": 3.21, "relaxation_energy_eV": 0.87, "mean_phonon_energy_meV": 95, "huang_rhys_factor": 9.2, "classical_barrier_to_nonradiative_capture_eV": 1.55, "emission_peak_if_radiative_eV": 2.33, "emission_width_at_300_K_eV": 0.7}}, "ground_state": {"method": "r²SCAN", "program": "our DFT code", "energy_above_hull_meV_per_atom": 0, "magnetic_order": "none"}, "notes_on_the_results": {"notes": ["Charges from +1 to −1 were calculated, in a supercell of 72 atoms whose images lie 9.6 Å apart. There, at one mean-value k-point, away from Γ, VASP relaxed ten defect structures with PBEsol, and then, with r²SCAN, the best at each charge that the defect held. A relaxation stops, often at its first step in the second functional, once it is predicted to gain under 4 meV more in the first or 8 meV in the second, and that gain is counted. One that runs out of steps may have up to 50 meV left. The size correction (after Kumagai and Oba) uses a static permittivity of 10.6 to 13.8 by axis. Of three sites it is on the one that is lowest at a charge of −1, by 0.08 and 0.46 eV in PBEsol. Its other charges were started only there, and on another site its levels may differ. Of the ten sites that N has, only three were calculated.", "Aligned by the mean electrostatic potential, HSE06's valence-band top lies 0.64 eV below r²SCAN's, and its conduction-band bottom 0.17 eV above r²SCAN's, whose gap is 4.46 eV with the supercell's settings. Unless it is said below, a deep level stays put while those edges move, so its depth changes by that edge's shift.", "At a charge of −1, it has 3 Si at 1.74 Å, where N had 3 Si at 1.72 Å. At a charge of 0, with one unpaired electron and 64% of the atoms' spin on one C, it has 3 Si at 1.79 Å, where N had 3 Si at 1.72 Å. At a charge of +1, it has 3 Si at 1.81 Å, where N had 3 Si at 1.72 Å.", "At a charge of 0 the defect can capture an electron from the conduction-band bottom, which frees 3.21 eV. The atoms then move, by 1.9 amu^½ Å in mass-weighted distance, and give 0.87 eV to phonons, so the emission peaks at 2.33 eV. Of that relaxation, 0.32 eV is the correction for the cell's size, mostly for the ions' polarisation beyond it. The motion and its forces are only those within the cell. By the forces that set off that motion, the phonons' mean energy is 95 meV, and so the Huang–Rhys factor is 9.2. That makes the band 0.68 eV wide at half its height in the cold, and 0.70 eV at 300 K. The two states' parabolas cross 1.6 eV up, which is the classical barrier to capture without light. Any error in HSE06's gap passes into these energies. Stiff modes rule the phonons' mean energy, so the Huang–Rhys factor is a lower bound. The electron is taken from its band's edge, though by this method it first traps itself in this crystal, by perhaps 0.46 eV, which would lower the zero-phonon line by as much. In our tests in GaN, this method's emission peaks were 0.15 to 0.9 eV too low.", "At a charge of +1, but for the move of the valence-band top to HSE06's, holes are bound hardly more deeply than in the perfect crystal, if at all, and may lie on the host. So that charge isn't counted. Whether a charge more positive than 0 is stable isn't known, since that turns on an energy that this method can't give.", "These numbers aren't settled, and are only for information. With the Fermi level at the valence-band top, the formation energy came out at 1.61 eV at a charge of +1. Counted from the valence-band top, the runs put the level (+1/0) at 0.32 eV.", "N₂ is taken as no richer than at 1000 K and 1 bar, and all else is at 0 K. With the Fermi level less than 1.28 eV below the conduction-band bottom its energy is below zero, so it would form until it had pushed the Fermi level back.", "Only the nearest neighbours are listed, so longer bonds may be left out. HSE06 often makes so wide a gap too narrow, by a few tenths of an eV or, in the widest, by over 2 eV, so levels may lie further from one edge or both than is given, and one just inside the true gap may be missed. The edges' error also passes into the formation energies of charged states, and of those with a shallow or localised carrier."]}, "run_times": {"this_property": ["Our DFT code, r²SCAN single point (36 atoms, 24 k-points): 26 s on 4 vCPUs (AMD EPYC).", "Our DFT code, HSE06 single point with band energies (36 atoms, 12 k-points, bands at 1 k-point): 98 s on 16 vCPUs (AMD EPYC).", "Our DFT code, r²SCAN single point with band energies (36 atoms, 48 k-points, bands at 4 k-points): 15 s on 16 vCPUs (AMD EPYC).", "Our DFT code, r²SCAN DFPT Γ-point phonons, permittivity and Born charges with their ground state (36 atoms, 24 k-points, further k-points of its own for the field's response): 1.8 min on 16 vCPUs (AMD EPYC).", "pydefect, finite-size charge corrections, 12 runs: 2 to 3 s each on 4 vCPUs (AMD EPYC), summing to 32 s.", "Its runs, timed or not, include those on the perfect crystal, and any on an element, but not those behind its hull of competing phases."]}}